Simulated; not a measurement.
{"material": "amorphous SiO₂/largely crystalline HfO₂ with an oxide layer of 75% Ta and 25% Mg", "family": "dipole layers between amorphous silica and largely crystalline hafnia", "design": {"dopant": "Mg", "codopant": "Ta", "share": 75}, "added_cations_1e14_per_cm2": {"Mg": 1.81, "Ta": 5.44}, "method": "Learned potentials made this structure. NEP89 quenched the two films, and PET-MAD relaxed them, and then, with every mass set to 25 u, melted the middle of the stack at 5000 K, held it at 3200 K for 4.5 ps, cooled it to 1400 K in 9 ps and then to 100 K, and relaxed it. r²SCAN at 500 eV (PAW, Γ point, dipole correction) then relaxed it for up to 12 steps, towards 0.12 eV/Å. Atoms tagged 0 stayed where the potentials put them, and those tagged 2 moved as one body. The undoped stacks' and crystalline oxides' values were calculated beforehand in the DFT code, with the same PAW files. A threshold shift is the vacuum step of a blank, which is the same stack with a layer of HfO₂, less this stack's.", "check_against_measurements": "This method missed its check: for six elements, differences between mean shifts were 0.32 V off, where 0.25 was allowed and predicting no change gives 0.44. That supports a large change's direction, and not its size. The other quantities are unchecked.", "limits": "There is no silicon channel, gate metal or fixed charge, and the layer was put at the interface by hand. The potentials have no explicit long-range electrostatics. PET-MAD's energies favour large dipoles more than r²SCAN's do, so it probably exaggerates differences between layers. The slab's free faces can set its gap. The melt's height is fixed by an assumed volume for each oxide, which the added thickness mostly repeats.", "note": "This is one small glass. Its step scatters from glass to glass by 0.6 to 1.2 V, depending on the layer, so only the mean of many is a prediction. A state's shares are as the DFT code divides it among the atoms, and another division would give other shares.", "zero_of_the_shifts": "The blank only adds HfO₂ to HfO₂, which should shift nothing, yet its vacuum step lies 0.26 ± 0.05 V from that of the stack with no layer, for an unknown cause. So the zero of these shifts is unsure by about that much, and those from the blank were mostly more negative than the measured ones. This layer's mean shift is negative from the blank and positive from the stack with no layer, so the calculation doesn't show which way it moves a threshold.", "threshold_shift_of_all_cells_V": {"mean": -0.148, "standard_error": 0.067, "cells": 127, "mean_from_the_stack_with_no_layer": 0.116}, "r2SCAN": {"vacuum_step_hafnia_less_silica_eV": -1.943, "slab_gap_eV": 3.641, "highest_filled_state_shares": {"O": 0.94, "Si": 0.04, "Hf": 0.0, "Ta": 0.0, "Mg": 0.02}, "lowest_empty_state_shares": {"O": 0.35, "Si": 0.01, "Hf": 0.11, "Ta": 0.53, "Mg": 0.0}, "threshold_shift_V": 0.604, "largest_force_left_eV_per_angstrom": 0.111, "dopants": {"Mg": {"effective_coordination_number": 3.45, "oxygen_bond_angstrom": 1.94, "share_of_its_oxygens_on_Si": 0.57, "share_of_its_oxygens_on_Hf": 0.14}, "Ta": {"effective_coordination_number": 4.67, "oxygen_bond_angstrom": 1.905, "share_of_its_oxygens_on_Si": 0.21, "share_of_its_oxygens_on_Hf": 0.54}}, "Si_O_Si_bridges": 43, "oxygens_on_one_Si": 10, "O_O_bonds": 0}, "structure_from_the_learned_potentials": {"cell_angstrom": [10.5, 10.5, 30.0], "elements": "O Si O O O O Si O O O Si O O O Si O O Si O Si O Si O O O Si O Si Si O Si Si O O O O Si O O O O O Si O O O O O Si Si Si Si O O O O O O O O Si O O Si Si Si O O Si O Si O Hf O O O Hf Hf Hf O O O Hf Hf O O O Hf Hf O O Hf O O O O Hf O O Hf Hf Hf O O O O O O Hf O Hf O O O O O Hf O Hf Hf O Hf O Hf O O O O O O Hf O Hf O O O O O Hf Hf O O O O O O O Ta O O O O O O Ta Ta Ta O O O O Ta O O Ta Mg O O Mg", "tags": "1010111101100101101110101000101111011100001000010010101001000001011011002222222111221221121211111221122211222111212121212121212122112212121112111111111111111111111111111", "positions_angstrom": [[8.985, 3.137, 10.468], [9.276, 6.598, 9.108], [2.644, 0.331, 11.319], [2.996, 5.014, 5.391], [0.393, 4.783, 11.367], [0.245, 7.411, 12.276], [3.637, 4.045, 17.262], [0.379, 10.096, 12.302], [1.563, 6.036, 7.122], [8.923, 6.31, 10.67], [1.373, 0.852, 12.104], [9.256, 2.443, 7.676], [2.486, 1.594, 9.116], [9.492, 8.955, 14.157], [8.118, 1.306, 7.565], [6.404, 9.528, 10.607], [4.286, 4.657, 12.827], [5.619, 5.34, 8.662], [4.988, 1.213, 10.298], [3.5, 0.65, 10.026], [9.237, 5.605, 13.285], [3.418, 9.474, 7.645], [4.329, 2.485, 14.16], [8.483, 7.932, 8.59], [8.339, 3.157, 12.945], [4.455, 5.193, 6.094], [5.246, 6.572, 5.732], [1.819, 4.564, 6.459], [7.798, 2.689, 11.498], [4.248, 5.209, 7.752], [3.684, 1.006, 13.992], [0.108, 3.4, 10.54], [2.53, 9.333, 17.201], [1.37, 1.965, 16.887], [0.328, 7.123, 9.055], [6.723, 5.344, 12.852], [0.279, 8.741, 13.197], [2.034, 3.884, 14.271], [0.644, 3.569, 8.963], [4.739, 2.2, 7.808], [10.146, 8.079, 6.68], [4.772, 8.794, 7.069], [7.993, 4.619, 13.584], [6.522, 4.073, 8.143], [7.016, 1.912, 6.531], [3.622, 9.763, 9.248], [6.17, 6.789, 8.19], [7.432, 1.123, 11.506], [5.922, 2.996, 7.052], [5.887, 7.631, 6.817], [6.511, 0.554, 10.226], [8.675, 8.676, 7.164], [2.048, 1.244, 13.553], [8.685, 10.321, 7.213], [0.712, 2.144, 11.389], [0.257, 4.085, 6.356], [2.465, 3.141, 6.98], [4.559, 4.421, 18.677], [2.119, 8.528, 7.498], [7.323, 1.287, 8.979], [10.026, 3.853, 7.809], [3.101, 0.407, 6.912], [5.366, 3.873, 5.792], [5.597, 4.724, 11.81], [0.922, 7.451, 7.561], [9.978, 6.032, 11.898], [6.344, 3.378, 11.296], [9.201, 5.213, 8.209], [3.611, 3.961, 14.208], [5.336, 5.407, 10.31], [3.167, 1.871, 7.66], [7.318, 8.254, 6.326], [9.755, 2.451, 23.079], [8.4, 9.455, 24.54], [3.149, 5.951, 24.55], [8.4, 5.95, 24.541], [9.768, 5.95, 23.072], [7.098, 4.198, 24.178], [9.768, 9.452, 23.071], [1.792, 5.752, 20.286], [3.916, 2.437, 17.43], [7.04, 2.774, 20.236], [1.853, 7.7, 24.179], [7.105, 7.701, 24.171], [1.667, 9.408, 20.702], [8.341, 0.715, 22.589], [5.95, 2.453, 24.607], [0.116, 2.296, 18.914], [8.127, 7.712, 20.577], [3.092, 4.193, 22.598], [4.207, 9.508, 20.926], [1.845, 0.703, 24.187], [6.508, 2.934, 17.383], [6.754, 7.709, 18.919], [6.907, 5.979, 20.933], [9.246, 7.767, 18.837], [5.486, 9.374, 19.229], [0.697, 2.451, 24.609], [5.62, 4.198, 22.794], [5.492, 2.262, 19.022], [2.958, 4.168, 20.465], [4.515, 5.951, 23.077], [0.372, 4.198, 22.796], [5.96, 5.956, 24.599], [6.576, 0.622, 19.002], [10.178, 4.3, 19.164], [3.104, 7.703, 22.595], [5.619, 0.705, 22.795], [4.503, 2.452, 23.086], [1.759, 2.549, 20.289], [2.763, 0.612, 20.544], [9.463, 6.064, 21.009], [5.961, 9.45, 24.601], [6.959, 9.444, 20.733], [5.63, 7.703, 22.783], [9.499, 9.394, 20.904], [7.098, 0.704, 24.178], [9.497, 2.446, 20.849], [4.515, 9.453, 23.079], [0.144, 9.372, 19.139], [3.141, 2.454, 24.567], [2.734, 7.627, 20.46], [8.342, 4.192, 22.59], [8.471, 4.388, 20.402], [0.708, 5.954, 24.603], [9.395, 0.648, 19.029], [3.149, 9.454, 24.551], [4.298, 2.445, 20.801], [0.371, 0.705, 22.796], [3.09, 0.715, 22.6], [5.648, 6.055, 19.424], [9.696, 5.951, 16.956], [1.847, 4.198, 24.186], [8.392, 2.453, 24.558], [7.982, 8.479, 16.445], [0.382, 7.702, 22.786], [4.252, 5.828, 20.963], [8.355, 7.703, 22.585], [8.036, 0.786, 20.475], [0.783, 5.853, 18.28], [4.011, 0.532, 18.897], [0.707, 9.448, 24.602], [1.744, 6.599, 16.552], [1.311, 7.7, 18.943], [6.466, 6.484, 16.507], [7.565, 5.281, 18.651], [5.451, 9.406, 17.152], [2.444, 8.09, 15.816], [4.034, 4.548, 15.782], [1.452, 0.546, 18.874], [6.54, 8.78, 14.161], [1.55, 8.605, 14.228], [7.591, 0.732, 15.925], [3.373, 0.494, 15.518], [6.014, 8.242, 15.809], [2.762, 0.788, 17.265], [8.148, 6.787, 17.465], [7.838, 4.15, 15.133], [4.239, 7.596, 19.116], [10.341, 9.626, 17.018], [4.17, 7.672, 15.349], [7.884, 2.578, 16.263], [9.332, 2.722, 17.324], [4.531, 10.496, 13.187], [9.191, 10.102, 15.657], [6.055, 9.615, 12.514], [9.956, 1.166, 15.005], [2.211, 4.392, 17.974], [1.002, 2.372, 14.924]]}, "structure_after_r2SCAN": {"cell_angstrom": [10.5, 10.5, 30.0], "elements": "O Si O O O O Si O O O Si O O O Si O O Si O Si O Si O O O Si O Si Si O Si Si O O O O Si O O O O O Si O O O O O Si Si Si Si O O O O O O O O Si O O Si Si Si O O Si O Si O Hf O O O Hf Hf Hf O O O Hf Hf O O O Hf Hf O O Hf O O O O Hf O O Hf Hf Hf O O O O O O Hf O Hf O O O O O Hf O Hf Hf O Hf O Hf O O O O O O Hf O Hf O O O O O Hf Hf O O O O O O O Ta O O O O O O Ta Ta Ta O O O O Ta O O Ta Mg O O Mg", "tags": "1010111101100101101110101000101111011100001000010010101001000001011011002222222111221221121211111221122211222111212121212121212122112212121112111111111111111111111111111", "positions_angstrom": [[9.028, 3.182, 10.536], [9.276, 6.598, 9.108], [2.721, 0.369, 11.328], [2.996, 5.014, 5.391], [0.479, 4.875, 11.297], [0.338, 7.516, 12.175], [3.875, 4.296, 17.13], [0.452, 10.219, 12.238], [1.563, 6.036, 7.122], [8.942, 6.344, 10.673], [1.469, 0.957, 12.089], [9.256, 2.443, 7.676], [2.486, 1.594, 9.116], [9.676, 9.066, 14.098], [8.118, 1.306, 7.565], [6.448, 9.563, 10.551], [4.364, 4.889, 12.755], [5.619, 5.34, 8.662], [5.006, 1.255, 10.27], [3.532, 0.663, 10.006], [9.372, 5.679, 13.224], [3.418, 9.474, 7.645], [4.448, 2.704, 14.01], [8.483, 7.932, 8.59], [8.321, 3.222, 13.0], [4.455, 5.193, 6.094], [5.246, 6.572, 5.732], [1.819, 4.564, 6.459], [7.813, 2.74, 11.535], [4.248, 5.209, 7.752], [3.851, 1.206, 13.866], [0.148, 3.463, 10.542], [2.694, 9.568, 17.034], [1.609, 2.195, 16.735], [0.328, 7.123, 9.055], [6.832, 5.469, 12.785], [0.423, 8.842, 13.097], [2.152, 4.093, 14.201], [0.644, 3.569, 8.963], [4.739, 2.2, 7.808], [10.146, 8.079, 6.68], [4.772, 8.794, 7.069], [8.09, 4.758, 13.535], [6.522, 4.073, 8.143], [7.016, 1.912, 6.531], [3.622, 9.763, 9.248], [6.17, 6.789, 8.19], [7.428, 1.179, 11.517], [5.922, 2.996, 7.052], [5.887, 7.631, 6.817], [6.522, 0.597, 10.221], [8.675, 8.676, 7.164], [2.186, 1.389, 13.51], [8.685, 10.321, 7.213], [0.809, 2.254, 11.402], [0.257, 4.085, 6.356], [2.465, 3.141, 6.98], [4.858, 4.678, 18.478], [2.119, 8.528, 7.498], [7.323, 1.287, 8.979], [10.026, 3.853, 7.809], [3.101, 0.407, 6.912], [5.366, 3.873, 5.792], [5.681, 4.846, 11.776], [0.922, 7.451, 7.561], [10.075, 6.124, 11.834], [6.384, 3.462, 11.303], [9.201, 5.213, 8.209], [3.724, 4.173, 14.113], [5.374, 5.475, 10.287], [3.167, 1.871, 7.66], [7.318, 8.254, 6.326], [10.057, 2.707, 22.891], [8.702, 9.711, 24.351], [3.451, 6.207, 24.361], [8.701, 6.207, 24.353], [10.069, 6.206, 22.884], [7.4, 4.455, 23.99], [10.069, 9.708, 22.882], [2.067, 6.016, 20.156], [4.133, 2.691, 17.296], [7.324, 3.029, 20.039], [2.155, 7.957, 23.991], [7.406, 7.958, 23.982], [1.979, 9.665, 20.539], [8.643, 0.971, 22.401], [6.252, 2.709, 24.419], [0.394, 2.537, 18.722], [8.438, 7.955, 20.392], [3.393, 4.45, 22.41], [4.517, 9.774, 20.753], [2.147, 0.959, 23.998], [6.754, 3.115, 17.186], [7.067, 7.954, 18.76], [7.203, 6.229, 20.753], [9.579, 7.926, 18.649], [5.789, 9.615, 19.074], [0.999, 2.707, 24.42], [5.922, 4.455, 22.606], [5.762, 2.498, 18.84], [3.228, 4.433, 20.266], [4.817, 6.208, 22.888], [0.673, 4.455, 22.608], [6.261, 6.212, 24.411], [6.852, 0.869, 18.841], [10.463, 4.529, 18.986], [3.406, 7.96, 22.407], [5.921, 0.961, 22.606], [4.805, 2.709, 22.898], [2.045, 2.798, 20.122], [3.057, 0.88, 20.373], [9.768, 6.31, 20.816], [6.262, 9.706, 24.412], [7.276, 9.696, 20.558], [5.932, 7.959, 22.594], [9.818, 9.607, 20.72], [7.4, 0.96, 23.99], [9.776, 2.705, 20.677], [4.816, 9.709, 22.89], [0.449, 9.609, 18.98], [3.443, 2.71, 24.379], [3.037, 7.878, 20.291], [8.644, 4.448, 22.402], [8.763, 4.628, 20.225], [1.01, 6.211, 24.415], [9.686, 0.89, 18.887], [3.451, 9.71, 24.362], [4.578, 2.698, 20.618], [0.673, 0.962, 22.607], [3.392, 0.971, 22.412], [5.944, 6.301, 19.242], [9.972, 6.158, 16.754], [2.148, 4.454, 23.997], [8.694, 2.709, 24.37], [8.205, 8.684, 16.328], [0.684, 7.958, 22.598], [4.546, 6.072, 20.774], [8.657, 7.96, 22.397], [8.31, 1.058, 20.294], [1.015, 6.13, 18.145], [4.286, 0.76, 18.713], [1.009, 9.705, 24.414], [2.002, 6.826, 16.423], [1.623, 7.953, 18.791], [6.667, 6.695, 16.425], [7.86, 5.499, 18.488], [5.678, 9.638, 17.009], [2.669, 8.312, 15.658], [4.216, 4.778, 15.636], [1.72, 0.794, 18.727], [6.789, 8.922, 14.056], [1.746, 8.745, 14.059], [7.763, 0.883, 15.824], [3.648, 0.688, 15.401], [6.226, 8.436, 15.707], [3.011, 1.018, 17.119], [8.425, 6.976, 17.291], [8.005, 4.423, 15.109], [4.541, 7.844, 18.954], [10.546, 9.884, 16.874], [4.396, 7.895, 15.2], [8.131, 2.741, 16.074], [9.546, 2.924, 17.176], [4.708, 10.696, 13.068], [9.362, 10.288, 15.528], [6.169, 9.69, 12.447], [10.067, 1.402, 14.862], [2.479, 4.657, 17.897], [1.123, 2.599, 14.821]]}, "run_times": ["melt and quench of 2 cells with the learned potential PET-MAD, 64 runs (169 atoms): 2,224 to 4,476 s each on 4 vCPUs (AMD EPYC, Intel Xeon).", "r²SCAN relaxation, 128 runs (169 atoms): 119 to 1,225 s each on 16 vCPUs (AMD EPYC, Intel Xeon).", "HSE06 single point, 4 runs (169 atoms): 440 to 830 s each on 16 vCPUs (AMD EPYC, Intel Xeon)."]}